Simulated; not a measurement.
{"formula": "La2YZrAs4", "space_group": "P2/m", "property": "plasma frequency and Fermi velocity", "method": {"name": "r²SCAN+rVV10", "program": "The DFT code and BoltzTraP2 26.3.1", "known_error": "In our tests on 28 metals, its plasma frequencies missed the measured ones by 13% in the median and were mostly too high, most of all in the magnets Fe and FeSn, at 1.7 and 2.6 times the measured."}, "notes": ["BoltzTraP2 interpolated the bands from 732 irreducible k-points. The sums over the Fermi surface are at 300 K, without spin–orbit coupling. The plasma frequency is Drude's, unscreened. All electrons are taken to have one mean free path λ, which isn't calculated. Correlations that make electrons heavier are left out."], "structure": {"cell": {"a": 7.182, "b": 4.137, "c": 7.228, "beta": 109.16}, "sites": [["La", "1a", 0, 0, 0], ["La", "1e", 0.5, 0.5, 0], ["Y", "1f", 0, 0.5, 0.5], ["Zr", "1g", 0.5, 0, 0.5], ["As", "2m", 0.2517, 0, 0.7294], ["As", "2n", 0.266, 0.5, 0.2751]], "relaxed_in": "r²SCAN+rVV10", "starting_structure": "a calculated one from the Alexandria database"}, "values": {"plasma_frequency_eV": 3.59, "rms_fermi_velocity_1e5_m_per_s": 7.13, "resistivity_times_mean_free_path_1e-16_ohm_m2": 27.4, "lowest_plasma_frequency_eV": 3.5, "highest_plasma_frequency_eV": 3.69, "resistivity_times_mean_free_path_along_best_axis_1e-16_ohm_m2": 26.2, "resistivity_times_mean_free_path_along_worst_axis_1e-16_ohm_m2": 28.3}, "ground_state": {"method": "r²SCAN+rVV10", "program": "dft", "energy_above_hull_meV_per_atom": 23, "magnetic_order": "none"}, "notes_on_the_results": {"notes": ["The plasma frequency is 3.69 eV along b, 3.58 at 13° from [10−1] and 3.50 at 14° from [101], with a root mean square of 3.59. On their own k-mesh, these sums have 0.25 states per eV and atom at the Fermi level.", "The resistivity times λ is 26.2 × 10⁻¹⁶ Ω m² along b, 27.6 at 3° from the normal to the ab plane and 28.3 at 3° from a, with a harmonic mean of 27.4."]}, "run_times": {"this_property": ["r²SCAN+rVV10 single point with band energies, 5 runs (8 atoms, 240 k-points): from 11 s (bands at 113 k-points) to 24 s (bands at 732 k-points) on 16 vCPUs (AMD EPYC), summing to 88 s.", "BoltzTraP2, band interpolation and Boltzmann transport, 3 runs (8 atoms, 2 bands): from 4 s (113 irreducible k-points) to 5 s (288 irreducible k-points) on 4 vCPUs (AMD EPYC), summing to 13 s.", "Together these used 24 vCPU-minutes."]}}